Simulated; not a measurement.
{"formula": "La3TiAs5", "space_group": "P6_3/mcm", "property": "Seebeck coefficient against doping and temperature", "of": {"carriers": "electrons"}, "method": {"name": "Boltzmann equation at a constant relaxation time, on HSE06's bands with spin–orbit coupling, as our own script fitted them to its levels and r²SCAN's", "program": "The DFT code and BoltzTraP2 26.3.1", "known_error": "In our tests on five undoped semimetals at 300 K, it had the wrong sign in two, and missed the measured coefficients by 8 to 79 μV/K, while it gave another, Fe₂VAl, a false gap of about 1 eV. In later tests with the DFT code on ScAs and WSi₂, whose bands overlap by over 1 eV, it had the right signs, and missed their small coefficients by up to 7 μV/K. Our only test on a doped crystal whose bands overlap by over 0.1 eV in r²SCAN was Cu₃SbSe₄, which is really a semiconductor, and there it missed measured coefficients by up to 370 μV/K."}, "notes": ["Each mass is that of one parabolic band with as many electrons and the same conductivity or Seebeck coefficient. Those are of the electrons alone, and count the undoped crystal's own among them. The Seebeck mass is null where no such band was found.", "The values without an axis are for grains of all orientations side by side.", "While one sign of carrier conducts, the coefficient depends on how the relaxation time changes with energy, and not on its length. The second set of values has scattering in proportion to the density of states, which in doped crystals missed measurements by more, nearly always falling short, and sometimes had the wrong sign. Among undoped semimetals it had the measured sign in CoSi, NbP, NbAs, TaAs and ScAs, but on r²SCAN's bands not in Fe₂VAl.", "Doping only moves the Fermi level in the static crystal's bands, which is crude at 10²¹ per cm³. Phonon drag and polarons are left out, and whether the crystal can be so doped or so heated isn't calculated."], "caution": "Some of these results are doubtful; see the notes after them.", "values": {"net_doping_per_cm3": [1e+18, 1e+19, 1e+20, 1e+21], "seebeck_coefficient_microvolt_per_K": {"300 K": [9, 9, 9, 11], "600 K": [18, 18, 19, 20], "900 K": [24, 24, 24, 26]}, "seebeck_coefficient_with_scattering_by_density_of_states_microvolt_per_K": {"300 K": [-7, -7, -6, 31], "600 K": [12, 12, 13, 31], "900 K": [24, 24, 25, 34]}, "seebeck_coefficient_by_axis_microvolt_per_K": {"a": {"300 K": [21, 21, 22, 39], "600 K": [41, 41, 43, 50], "900 K": [52, 52, 54, 59]}, "c": {"300 K": [7, 7, 7, 7], "600 K": [13, 13, 14, 14], "900 K": [18, 18, 18, 20]}}, "conductivity_over_relaxation_time_1e18_per_ohm_m_s": {"300 K": [230, 230, 230, 190], "600 K": [230, 230, 230, 200], "900 K": [230, 230, 230, 200]}, "conductivity_over_relaxation_time_by_axis_1e18_per_ohm_m_s": {"a": {"300 K": [63, 63, 61, 39], "600 K": [62, 62, 60, 42], "900 K": [62, 62, 61, 46]}, "c": {"300 K": [570, 570, 570, 490], "600 K": [570, 570, 570, 510], "900 K": [570, 570, 560, 520]}}, "undoped_seebeck_coefficient_microvolt_per_K": {"300 K": 9, "600 K": 18, "900 K": 24}, "undoped_seebeck_coefficient_with_scattering_by_density_of_states_microvolt_per_K": {"300 K": -7, "600 K": 12, "900 K": 24}, "undoped_seebeck_coefficient_by_axis_microvolt_per_K": {"a": {"300 K": 21, "600 K": 41, "900 K": 52}, "c": {"300 K": 7, "600 K": 13, "900 K": 18}}, "undoped_conductivity_over_relaxation_time_1e18_per_ohm_m_s": {"300 K": 230, "600 K": 230, "900 K": 230}, "undoped_conductivity_over_relaxation_time_by_axis_1e18_per_ohm_m_s": {"a": {"300 K": 63, "600 K": 62, "900 K": 62}, "c": {"300 K": 570, "600 K": 570, "900 K": 570}}, "undoped_carriers_of_each_sign_per_cm3": {"300 K": 1.7e+21, "600 K": 1.7e+21, "900 K": 1.7e+21}, "fermi_level_above_the_conduction_band_bottom_eV": {"300 K": [0.67, 0.67, 0.68, 0.78], "600 K": [0.67, 0.67, 0.68, 0.78], "900 K": [0.67, 0.67, 0.68, 0.78]}, "conductivity_mass_in_electron_masses": {"300 K": [0.28, 0.28, 0.28, 0.35], "600 K": [0.28, 0.28, 0.28, 0.35], "900 K": [0.29, 0.29, 0.29, 0.36]}, "seebeck_mass_in_electron_masses": {"300 K": [null, null, null, null], "600 K": [null, null, null, null], "900 K": [null, null, null, null]}, "overlap_of_these_bands_eV": 1.14}, "structure": {"cell": {"a": 9.021, "c": 5.969}, "sites": [["La", "6g", 0.3802, 0, 0.25], ["Ti", "2b", 0, 0, 0], ["As", "4d", "1/3", "2/3", 0], ["As", "6g", 0.7593, 0, 0.25]], "relaxed_in": "r²SCAN", "starting_structure": "a calculated one from the Open Quantum Materials Database"}, "ground_state": {"method": "r²SCAN", "program": "dft", "energy_above_hull_meV_per_atom": 23, "magnetic_order": "none"}, "notes_on_the_results": {"notes": ["The bands are r²SCAN's, corrected by a fit to HSE06's own levels at 46 k-points. Near the edges the fit misses a point that is left out of it by about 13 meV, on average.", "The bands have an overlap of 1.14 eV, against an overlap of 1.02 eV in r²SCAN with spin–orbit coupling. A narrow gap or an overlap can change much with the method, and these results with it. HSE06 was made self-consistent on a thin k-mesh, which can widen a narrow gap by about 0.05 eV. HSE06 places f bands only roughly, so these results would be unreliable if the narrow f bands of La lay near a band edge, which this calculation doesn't tell.", "Within 0.3 eV of their bottom, the conduction bands have minima at a point near k = (0.23, 0.02, 0.48) (2 valleys). Here k is in the reciprocal axes of the conventional cell. Valleys with a barrier of under 15 meV between them count as one.", "BoltzTraP2 interpolated the bands from 574 k-points that symmetry leaves distinct, and misses further points in and around the overlap by about 4 meV.", "If the real crystal has a gap, even HSE06 may leave it too narrow or closed, since the structure was relaxed without one, which can move the bonds that set it.", "The undoped crystal's own electrons and holes change the coefficient by 10 μV/K or more up to 10²¹ per cm³ at 300 K, up to 10²¹ at 600 K and up to 10²¹ at 900 K, and the second set's often at heavier doping and lower temperature too. Those values, of which some even have their sign reversed, hang on the overlap, and on giving electrons and holes the same relaxation time.", "The undoped values hang on the overlap, and the coefficient above all on the assumption that electrons and holes have the same relaxation time. At 300 K the two sets disagree even in its sign, so the bands alone don't settle it.", "No doping that was calculated gives the coefficient the carriers' own sign, so they have no power factor."]}, "run_times": {"this_property": ["r²SCAN+SOC single point with band energies, 16 runs (18 atoms, 175 k-points): from 36 s (bands at 4 k-points) to 1.8 min (bands at 50 k-points) on 16 vCPUs (AMD EPYC), summing to 22 min.", "Gaussian-process model of a hybrid's correction to the bands, 4 runs: 1 to 2 s each on 4 vCPUs (AMD EPYC), summing to 7 s.", "HSE06+SOC single point with band energies, 7 runs (18 atoms, 12 k-points, bands at 6 k-points, light settings): 3.0 to 3.2 min each on 32 vCPUs (AMD EPYC), summing to 21 min.", "BoltzTraP2, band interpolation and Boltzmann transport (18 atoms, 23 bands, 574 irreducible k-points): 17 s on 4 vCPUs (AMD EPYC).", "BoltzTraP2, band interpolation and search for valleys (18 atoms, 23 bands, 574 irreducible k-points): 10 s on 4 vCPUs (AMD EPYC).", "Together these used 17 vCPU-hours."]}}